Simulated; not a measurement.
{"formula": "Ni3PdSi4", "space_group": "P2_1/m", "property": "a calculation that gave no result", "of": {"calculation": "a search for hops in a learned potential", "settings": {"ion": "Si", "by": "vacancy"}}, "method": {"name": "a search for hops in a learned potential, for the crystal as relaxed in r²SCAN", "program": "UPET 0.3.1, and the DFT code"}, "structure": {"cell": {"a": 5.247, "b": 3.362, "c": 11.474, "beta": 90.28}, "sites": [["Ni", "2e", 0.0026, 0.25, 0.3509], ["Ni", "2e", 0.5063, 0.25, 0.4103], ["Ni", "2e", 0.5079, 0.25, 0.9006], ["Pd", "2e", 0.0063, 0.25, 0.8412], ["Si", "2e", 0.1786, 0.25, 0.5395], ["Si", "2e", 0.2023, 0.25, 0.0392], ["Si", "2e", 0.6615, 0.25, 0.2203], ["Si", "2e", 0.6766, 0.25, 0.6979]], "relaxed_in": "r²SCAN", "starting_structure": "an ordered model of a disordered alloy, made by putting other elements into a structure from the Materials Project or the Crystallography Open Database and relaxing it with the learned potential PET-OMat"}, "ground_state": {"method": "r²SCAN", "program": "dft", "energy_above_hull_meV_per_atom": 32, "magnetic_order": "none"}, "notes_on_the_results": {"notes": ["No barrier is given for Si by vacancies, since the lowest path that was found between Si's own sites needs a hop of 2.62 Å, while Ni's lie 2.26 Å from them, so that a cycle of jumps through those, which isn't tried, may be lower. So DFT had no sound path to calculate. The search ran in the learned potential PET-MAD, in a supercell of 64 atoms that repeats every 8.5 Å, with the crystal's lattice held. The vacancy and its saddles were then relaxed again in a cell of 256 atoms (15.5 Å), whose energies are given. The vacancy is lowest at Si2. It is 0.14 eV higher at Si4, 0.16 eV higher at Si3 and 0.61 eV higher at Si1. Energies are counted from the vacancy's lowest form. The vacancy's lowest hops are one from Si4 to Si3, of 2.62 Å, with its saddle at 0.89 eV; one from Si2 to Si3, of 3.17 Å in the ac plane, at 1.23 eV; one from Si2 to Si3, of 3.50 Å, at 1.37 eV; one from Si3 to Si3, of 3.36 Å along b, at 1.40 eV; one from Si2 to Si2, of 2.85 Å, at 1.44 eV. Of 24 candidate hops, 17 were followed to a saddle, and 1 of those proved to be several hops in a row. As the potential relaxes them, without DFT, the hops that it followed to a saddle cross the crystal along b at 0.89 eV, which fails a check and may be far off. That figure doesn't count as a value. Every barrier, place, length and energy here, but the perfect crystal's, comes from structures that the learned potential relaxed and DFT didn't. Within one search, any second potential only recalculates the energies, with no atom moved, and its figures aren't given here."]}, "run_times": {"this_calculation": ["The learned potential PET-MAD, relaxations and nudged elastic bands for a vacancy's hops (63 atoms, at least 17 paths, minima and saddles relaxed again with 255 atoms): 29 min on 16 vCPUs (AMD EPYC)."]}}